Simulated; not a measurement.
{"material": "amorphous Zr₅₃Ta₄₇ oxide", "nominal_atomic_percent": {"O": 69.09, "Ta": 14.53, "Zr": 16.38}, "how_its_cells_were_made": "The learned potential PET-MAD-S 1.6 cooled 6 melts of about 97 atoms (starting temperature 4000 to 4300 K) at 88 to 95 K/ps, with its pressure corrected to DFT's, to 45% of their starting temperature, and then to 300 K in a few ps. VASP, in r²SCAN+rVV10 without spin, then relaxed each glass's atoms and volume at 0 K. Springs kept the hot anions from pairing. So fast a quench leaves more disorder than a real glass has, and the composition may really crystallise or unmix.", "cell": "Number 3 of 6. One cell's values scatter about the glass's.", "atoms_in_the_cell": {"O": 67, "Ta": 14, "Zr": 16}, "structure": {"method": "A learned potential's quench, last relaxed in r²SCAN+rVV10 by our DFT code.", "cubic_cell_side_angstrom": 10.728, "positions_angstrom": {"O": [[0.98, 4.78, 7.01], [8.5, 9.08, 3.59], [5.72, 2.49, 8.3], [4.54, 0.31, 7.03], [0.52, 7.18, 6.11], [9.6, 6.08, 3.04], [0.3, 10.46, 10.42], [2.12, 0.35, 7.15], [1.96, 0.61, 2.28], [4.61, 6.91, 2.5], [7.35, 4.47, 9.43], [6.83, 3.25, 3.45], [0.74, 1.84, 4.32], [10.51, 5.9, 0.2], [10.26, 3.85, 9.33], [0.55, 7.88, 3.46], [8.2, 10.22, 9.98], [7.36, 6.91, 2.34], [6.04, 9.08, 1.06], [8.1, 3.21, 6.31], [3.25, 8.94, 8.95], [1.89, 5.82, 9.07], [6.06, 7.59, 4.85], [9.2, 5.5, 7.55], [7.96, 0.29, 1.69], [3.46, 3.1, 6.84], [9.17, 7.69, 8.67], [1.49, 10.09, 4.96], [5.81, 2.48, 5.6], [9.13, 2.13, 3.27], [1.71, 2.8, 1.12], [9.55, 8.4, 1.06], [8.32, 1.95, 8.56], [6.65, 0.49, 3.96], [10.31, 10.04, 7.64], [2.63, 0.68, 9.88], [7.13, 10.58, 7.3], [7.84, 5.25, 4.51], [0.02, 2.23, 7.15], [6.72, 8.18, 8.22], [5.21, 0.09, 9.51], [6.47, 5.43, 6.9], [5.09, 0.89, 1.84], [4.1, 8.68, 6.36], [8.53, 8.26, 6.14], [5.41, 4.96, 0.92], [9.08, 0.44, 5.43], [0.98, 8.1, 9.21], [10.33, 10.66, 2.57], [8.47, 4.44, 1.36], [9.88, 1.77, 0.74], [4.51, 4.82, 8.88], [4.95, 5.06, 4.41], [4.72, 7.24, 10.27], [2.57, 5.51, 0.84], [2.24, 3.28, 9.02], [4.04, 3.0, 2.64], [4.25, 2.58, 10.37], [3.4, 8.93, 4.0], [0.0, 3.85, 2.55], [7.53, 6.74, 10.62], [10.13, 4.38, 4.97], [6.8, 2.35, 0.1], [3.98, 0.9, 4.48], [2.29, 8.59, 1.12], [3.44, 6.08, 6.48], [2.52, 5.85, 3.84]], "Ta": [[2.97, 4.69, 7.65], [5.63, 3.88, 10.13], [7.06, 1.77, 7.23], [6.38, 4.35, 5.38], [8.84, 4.05, 3.19], [8.55, 9.24, 7.68], [8.47, 0.18, 3.64], [5.87, 7.26, 1.08], [9.07, 6.56, 1.15], [3.32, 10.28, 5.59], [5.38, 1.89, 3.59], [0.38, 1.94, 2.48], [10.0, 3.87, 6.79], [9.5, 10.26, 0.65]], "Zr": [[3.23, 1.43, 0.97], [0.62, 6.16, 4.37], [0.27, 0.68, 5.94], [7.54, 6.3, 8.48], [2.69, 7.38, 10.35], [1.43, 10.02, 8.87], [6.42, 0.25, 0.34], [3.69, 1.74, 8.41], [8.74, 2.97, 10.31], [4.15, 7.12, 4.83], [3.76, 5.02, 2.38], [1.2, 4.27, 10.45], [1.68, 9.32, 2.87], [7.87, 7.37, 4.32], [5.04, 9.33, 8.15], [0.23, 6.67, 7.97]]}}, "density": {"method": "The volume that VASP's r²SCAN+rVV10 gave after the learned potential's quench.", "known_error": "It was 4% from the measured density (root mean square) in 45 oxide glasses and dense films.", "g_per_cm3": 6.81}, "thermal_conductivity": {"method": "Calculated by the harmonic theory of Allen and Feldman, in r²SCAN+rVV10 without spin, by our plane-wave PAW DFT code. That relaxed the cell's atoms again at its volume, to 0.003 eV/Å, and found its force constants by perturbation theory, at 500 eV and Γ. They were interpolated to 4×4×4 wavevectors, with the long-ranged forces of the Born charges. A mode's diffusivity sums its couplings to the others by the heat flux, and we gave that sum's delta function a Gaussian's standard deviation of 1.1 meV, which is four spacings of the lower half of the modes. The modes have Bose–Einstein statistics, and the structure is frozen at every temperature. Anharmonicity, the long free paths of sound waves, any electrons' heat and a film's interfaces are left out.", "known_error": "It usually reads low, and it failed its check on films. For about 55 bulk oxide glasses at room temperature, it gave a median 0.8 of the measured value, and 0.65 to 1.1 for eight in ten. About a quarter of those were measured as diffusivities, which we multiplied by our own heat capacities. For 19 oxide and nitride films the median was 0.8 too, but that range was 0.5 to 1.6, and it predicted the changes between one laboratory's films no better than assuming none. In–Zn and In–Ga–Zn oxides read 0.45 to 0.75, and no oxide of Hf or Zr could be checked. Other temperatures are nearly unchecked, and the cold values can be much lower still, as Si₃N₄'s was at 100 K.", "at_300_k_w_per_m_k": 0.855, "along_x_y_and_z_at_300_k_w_per_m_k": [0.856, 0.868, 0.839], "by_temperature_w_per_m_k": {"100 K": 0.411, "150 K": 0.577, "200 K": 0.7, "250 K": 0.79, "300 K": 0.855, "400 K": 0.938, "500 K": 0.985, "600 K": 1.01}}, "dielectric_response": {"method": "Perturbation theory in r²SCAN+rVV10 by our DFT code, on a shifted 2×2×2 mesh, with the ions' part from the harmonic modes at Γ. One soft mode can dominate that part in a cell.", "known_error": "These weren't themselves checked against measurements. In 356 oxide cells both constants were a median 2% above those of a method in VASP, whose static constant erred by about 25% against measured oxides. That one was 1.6 to 1.8 times too high for five of nine films with much La or Zr, and only 0.4 to 0.6 of the four highest measured constants, those of Nb₂O₅, SrTa₂O₆, LaLuO₃ and a bismuth borate.", "electronic_dielectric_constant": 4.65, "static_dielectric_constant": 23.1, "mean_born_charges_e": {"O": -2.59, "Ta": 6.09, "Zr": 5.52}}, "run_times": ["r²SCAN+rVV10 relaxation, perturbation theory with a field and Allen–Feldman sums in our DFT code (97 atoms): 679 s on 16 vCPUs (AMD EPYC)."]}